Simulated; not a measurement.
{"formula": "HgGa4P4Se", "space_group": "R3m", "property": "surface energy and band edges", "of": {"face": "(1 0 -1 1)", "terminations": ["half a plane of Ga, with Se at 0.53 Å beneath it as cut", "half a plane of Ga, with P at 0.16 Å and Hg at 0.69 Å beneath it as cut"]}, "method": {"name": "r²SCAN on a slab", "program": "dft"}, "notes": ["The cut leaves half of one plane on each side, and a face that ends in a whole plane can have very different values.", "The cut breaks 7.8 Ga–P (2.36 to 2.38 Å) and 3.1 Hg–Se (2.68 Å) bonds per nm², for the two new faces together.", "The slab's two sides differ, so its energy and stress are their means, and any pair of numbers is in the order of the terminations.", "The slab is bare and stoichiometric. A learned potential (PET-OMat) chose its cut.", "The values leave out spin–orbit coupling.", "The remaining notes are on the crystal's structure and ground state.", "With spin–orbit coupling a gap in r²SCAN is usually too narrow, so it needn't be nearer the real one than the gap without."], "caution": "Some of these results are doubtful; see the notes after them.", "values": {"mean_surface_energy_J_per_m2": null, "ionisation_energy_eV": null, "electron_affinity_eV": null}, "structure": {"cell": {"a": 3.904, "c": 49.27}, "sites": [["Hg", "3a", 0, 0, 0], ["Ga", "3a", 0, 0, 0.1919], ["Ga", "3a", 0, 0, 0.398], ["Ga", "3a", 0, 0, 0.5885], ["Ga", "3a", 0, 0, 0.795], ["P", "3a", 0, 0, 0.0494], ["P", "3a", 0, 0, 0.2399], ["P", "3a", 0, 0, 0.4461], ["P", "3a", 0, 0, 0.843], ["Se", "3a", 0, 0, 0.6374]], "relaxed_in": "r²SCAN", "starting_structure": "a calculated one, made by putting other elements into a structure from the Materials Project or the Crystallography Open Database and relaxing it with the learned potential PET-OMat", "slab": {"atoms": 120, "thickness_A": 20.2, "surface_cell": {"a": 7.81, "b": 16.58, "gamma": 96.8}}}, "ground_state": {"method": "r²SCAN", "program": "dft", "energy_above_hull_meV_per_atom": 29, "magnetic_order": "none"}, "notes_on_the_results": {"notes": ["As cut, the slab has an electric field inside, from a polar cut or from charge that passes between its sides, and it wasn't relaxed. Another termination of this face needn't have one. Such a field tilts a slab's levels, and makes its energy depend on its thickness. So its figures are unreliable, and none is given as a value.", "The remaining notes are on the crystal's structure and ground state.", "Without spin–orbit coupling, a narrow gap in r²SCAN of a compound of Sb, Te, Hg or Tl can be too wide as well as too narrow."], "on_the_method": {"known_error": "None applies, since it gives no value."}}, "run_times": {"this_property": ["The learned potential PET-OMat, first guess at the structure, which DFT may not use (10 atoms): 12 s on 4 vCPUs (AMD EPYC).", "The learned potential PET-OMat, screening and relaxations of candidate slabs, 4 runs (at most 128 atoms): from 25 s (1 face) to 6.0 min (15 faces) on 16 vCPUs (AMD EPYC), summing to 11 min.", "r²SCAN relaxation in a fixed cell, 5 runs (cell with vacuum): from 36 s (20 atoms, 15 k-points, 10 steps) to 3.5 min (40 atoms, 60 k-points, 7 steps) on 16 vCPUs (AMD EPYC), summing to 6.8 min.", "r²SCAN single point, 17 runs: from 34 s (40 atoms, 18 k-points, cell with vacuum) to 11 min (120 atoms, 28 k-points, cell with vacuum) on 16 vCPUs (AMD EPYC), summing to 58 min.", "r²SCAN single point, 6 runs: from 20 s (10 atoms, 78 k-points) to 46 s (20 atoms, 48 k-points) on 4 vCPUs (AMD EPYC), summing to 3.5 min.", "r²SCAN single point with band energies (90 atoms, 6 k-points, bands at 17 k-points, cell with vacuum): 3.8 min on 16 vCPUs (AMD EPYC).", "r²SCAN single point with band energies, 2 runs (10 atoms, bands at 1 k-point): 9 s (49 k-points) and 11 s (100 k-points) on 4 vCPUs (AMD EPYC).", "HSE06 single point with band energies (10 atoms, 100 k-points, bands at 2 k-points): 48 s on 16 vCPUs (AMD EPYC).", "HSE06 single point, 2 runs (cell with vacuum): 6.7 min (20 atoms, 18 k-points) and 25 min (60 atoms, 2 k-points) on 16 vCPUs (AMD EPYC).", "Together these used 30 vCPU-hours.", "These runs were for 6 cuts of its faces together."]}}